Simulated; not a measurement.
{"formula": "CrSnSbO6", "space_group": "P4_2nm", "property": "altermagnetism and spin splitting", "method": {"name": "r²SCAN+U (U = 1 eV on Cr)", "program": "dft", "known_error": "Its classing of a given order agreed with a second analysis for all 137 antiferromagnets in our tests, so it is as sure as the calculated order and structure."}, "notes": ["These values belong to the calculated collinear order, which may well not be the real one, and another order would have others.", "In the calculated order, spins are opposed in half of the Cr–Cr pairs at 4.65 Å and in half at 5.71 Å. The real crystal's pattern can be another.", "The values leave out spin–orbit coupling.", "The remaining notes are on the crystal's structure and ground state.", "In our tests on oxides, the gap in r²SCAN with a U missed measured ones by 0.5 eV on average, and was about as often too wide as too narrow.", "r²SCAN+U can choose the wrong magnetic order, or give one to a crystal that really has none."], "structure": {"cell": {"a": 4.654, "c": 9.33}, "sites": [["Cr", "2a", 0, 0, 0], ["Sn", "2a", 0, 0, 0.3325], ["Sb", "2a", 0, 0, 0.666], ["O", "4c", 0.1884, 0.1884, 0.8322], ["O", "4c", 0.197, 0.197, 0.5044], ["O", "4c", 0.1973, 0.1973, 0.1627]], "relaxed_in": "r²SCAN+U (U = 1 eV on Cr)", "starting_structure": "a calculated one from the Materials Project"}, "values": {"is_altermagnet": false, "largest_spin_moment_within_a_sphere_μB": 2.45, "best_other_order_less_best_altermagnet_meV_per_magnetic_atom": -1.3}, "ground_state": {"method": "r²SCAN+U", "program": "dft", "energy_above_hull_meV_per_atom": 0, "magnetic_order": "antiferromagnetic"}, "notes_on_the_results": {"notes": ["It isn't an altermagnet, since a translation takes one spin's atoms to the other's, which makes the two spins' bands the same at every k-point. Of the orders that were searched, the best altermagnet lies 1.3 meV per Cr higher."]}}